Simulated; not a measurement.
{"formula": "K4Tc2OCl10", "space_group": "I4/mmm", "property": "band gap", "method": {"name": "HSE06, without phonons or spin–orbit coupling", "program": "dft", "known_error": "In our one test on a magnet of a 4d or 5d metal HSE06's gap was about 2 eV wider than the measured one, and in 44 magnetic insulators of 3d metals it missed by 0.7 eV on average."}, "notes": ["Whether the gap is direct is judged in the zone of the magnetic cell, which is twice as large as the crystal's primitive cell and folds its bands.", "Excitations within a partly filled d shell can absorb light far below this gap.", "The remaining notes are on the crystal's structure and ground state.", "r²SCAN+rVV10 can choose the wrong magnetic order, or give one to a crystal that really has none."], "caution": "The crystal's structure or ground state is in some doubt; see the notes after the results.", "structure": {"cell": {"a": 6.944, "c": 17.598}, "sites": [["K", "4c", 0, 0.5, 0], ["K", "4d", 0, 0.5, 0.25], ["Tc", "4e", 0, 0, 0.1063], ["O", "2a", 0, 0, 0], ["Cl", "4e", 0, 0, 0.2423], ["Cl", "16m", 0.2424, 0.2424, 0.1121]], "relaxed_in": "r²SCAN+rVV10", "starting_structure": "a guess, made by putting other elements into another crystal's structure, and relaxing or resizing it with learned potentials"}, "values": {"band_gap_eV": 2.98, "gap_type": "indirect, but nearly direct", "least_direct_gap_eV": 3.0}, "ground_state": {"method": "r²SCAN+rVV10", "program": "dft", "energy_above_hull_meV_per_atom": 4, "band_gap_eV": 1.75, "magnetic_order": "antiferromagnetic", "kind_of_order_is_decided_in_this_method": false}, "notes_on_the_results": {"notes": ["The remaining notes are on the crystal's structure and ground state.", "The magnetic order is in doubt, since the runs that ranked the orders may have filled the orbitals differently."]}, "run_times": {"this_property": ["HSE06 single point with band energies (34 atoms, 8 k-points, bands at 3 k-points, spin-polarised): 66 s on 32 vCPUs (Intel Xeon)."]}}